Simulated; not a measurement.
{"material": "amorphous La₃₈Ti₃₃Zr₂₉ oxide", "nominal_atomic_percent": {"La": 13.52, "O": 64.41, "Ti": 11.74, "Zr": 10.32}, "how_its_cells_were_made": "The learned potential PET-MAD-S 1.6 cooled 6 melts of about 102 atoms (starting temperature 3700 to 4200 K) at 82 to 270 K/ps, with its pressure corrected to DFT's, to 45% of their starting temperature, and then to 300 K in a few ps. VASP, in r²SCAN+rVV10 without spin, then relaxed each glass's atoms and volume at 0 K. Springs kept the hot anions from pairing. So fast a quench leaves more disorder than a real glass has, and the composition may really crystallise or unmix.", "cell": "Number 1 of 6. One cell's values scatter about the glass's.", "atoms_in_the_cell": {"La": 14, "O": 65, "Ti": 12, "Zr": 10}, "structure": {"method": "A learned potential's quench, last relaxed in r²SCAN+rVV10 by our DFT code.", "cubic_cell_side_angstrom": 11.296, "positions_angstrom": {"La": [[9.04, 2.02, 10.28], [1.97, 1.73, 9.32], [1.75, 2.23, 5.18], [0.18, 5.86, 9.17], [8.63, 0.04, 6.07], [1.5, 7.69, 1.6], [11.03, 10.05, 10.03], [5.29, 0.89, 6.84], [1.58, 0.27, 1.78], [5.79, 8.31, 6.9], [3.32, 8.94, 4.44], [9.49, 8.07, 3.69], [0.26, 4.08, 1.8], [7.88, 5.37, 8.33]], "O": [[5.49, 1.25, 2.74], [1.87, 2.69, 0.45], [1.99, 11.27, 4.31], [5.13, 2.56, 5.14], [3.09, 4.23, 5.66], [8.06, 7.57, 7.3], [4.37, 2.62, 10.4], [7.81, 6.42, 3.7], [10.31, 0.6, 1.88], [6.65, 0.81, 9.89], [9.84, 3.4, 5.61], [3.83, 7.03, 2.86], [6.28, 10.84, 1.28], [4.26, 10.03, 6.25], [1.59, 9.55, 6.35], [2.36, 6.59, 8.68], [10.71, 0.53, 4.9], [5.71, 6.08, 8.94], [7.09, 3.64, 3.4], [6.48, 10.98, 4.93], [0.58, 2.07, 7.23], [4.03, 5.2, 10.67], [6.07, 8.23, 1.51], [1.81, 10.57, 9.09], [9.47, 4.0, 0.44], [10.02, 9.36, 5.76], [8.07, 9.89, 2.87], [7.47, 5.44, 1.26], [0.5, 9.17, 3.6], [6.44, 9.27, 10.35], [1.07, 4.41, 4.12], [1.91, 6.86, 4.59], [2.33, 5.27, 1.71], [8.92, 1.63, 7.73], [8.3, 1.14, 3.89], [5.1, 5.07, 3.97], [0.83, 9.67, 0.68], [3.24, 9.71, 2.24], [3.16, 0.72, 7.46], [5.64, 8.07, 4.57], [7.23, 4.77, 6.08], [5.45, 3.35, 1.32], [2.35, 4.0, 8.43], [0.63, 2.1, 3.13], [9.17, 8.01, 1.22], [8.7, 10.58, 10.8], [11.0, 6.36, 2.98], [10.96, 8.01, 8.43], [11.13, 1.1, 10.11], [3.47, 8.08, 11.26], [0.79, 5.49, 6.71], [9.46, 3.48, 2.94], [3.43, 3.29, 2.94], [3.95, 0.19, 0.26], [4.01, 8.81, 8.48], [9.87, 6.21, 5.35], [9.12, 10.03, 8.28], [7.64, 2.01, 0.92], [6.94, 3.79, 9.92], [9.98, 4.01, 8.64], [4.27, 6.19, 6.69], [0.04, 6.13, 0.2], [6.72, 10.47, 7.62], [5.24, 3.44, 7.78], [9.1, 6.51, 9.88]], "Ti": [[10.1, 1.54, 3.29], [10.24, 2.82, 7.26], [2.83, 10.1, 7.65], [5.25, 4.09, 9.53], [7.89, 3.68, 1.66], [0.35, 5.89, 4.84], [7.35, 10.49, 9.39], [2.54, 5.27, 7.22], [0.53, 10.3, 4.98], [5.29, 2.97, 3.3], [9.6, 8.52, 7.39], [6.95, 0.09, 3.28]], "Zr": [[4.53, 9.61, 0.77], [5.2, 4.48, 6.04], [5.67, 1.41, 0.38], [3.48, 3.81, 0.76], [5.91, 6.89, 3.04], [3.04, 5.31, 3.68], [7.74, 9.41, 0.9], [8.57, 4.7, 4.58], [4.01, 7.08, 9.62], [9.26, 6.15, 0.45]]}}, "density": {"method": "The volume that VASP's r²SCAN+rVV10 gave after the learned potential's quench.", "known_error": "It was 4% from the measured density (root mean square) in 45 oxide glasses and dense films.", "g_per_cm3": 5.15}, "thermal_conductivity": {"method": "Calculated by the harmonic theory of Allen and Feldman, in r²SCAN+rVV10 without spin, by our plane-wave PAW DFT code. That relaxed the cell's atoms again at its volume, to 0.003 eV/Å, and found its force constants by perturbation theory, at 500 eV and Γ. They were interpolated to 4×4×4 wavevectors, with the long-ranged forces of the Born charges. A mode's diffusivity sums its couplings to the others by the heat flux, and we gave that sum's delta function a Gaussian's standard deviation of 1 meV, which is four spacings of the lower half of the modes. The modes have Bose–Einstein statistics, and the structure is frozen at every temperature. Anharmonicity, the long free paths of sound waves, any electrons' heat and a film's interfaces are left out.", "known_error": "It usually reads low, and it failed its check on films. For about 55 bulk oxide glasses at room temperature, it gave a median 0.8 of the measured value, and 0.65 to 1.1 for eight in ten. About a quarter of those were measured as diffusivities, which we multiplied by our own heat capacities. For 19 oxide and nitride films the median was 0.8 too, but that range was 0.5 to 1.6, and it predicted the changes between one laboratory's films no better than assuming none. In–Zn and In–Ga–Zn oxides read 0.45 to 0.75, and no oxide of Hf or Zr could be checked. Other temperatures are nearly unchecked, and the cold values can be much lower still, as Si₃N₄'s was at 100 K.", "cautions": ["Some of these results are doubtful; see the notes after them."], "at_300_k_w_per_m_k": 0.788, "along_x_y_and_z_at_300_k_w_per_m_k": [0.776, 0.773, 0.814], "by_temperature_w_per_m_k": {"100 K": 0.402, "150 K": 0.549, "200 K": 0.656, "250 K": 0.733, "300 K": 0.788, "400 K": 0.856, "500 K": 0.894, "600 K": 0.916}, "notes_on_the_results": {"cautions": ["In this cell, some interpolated modes away from Γ are imaginary, and are left out."]}}, "dielectric_response": {"method": "Perturbation theory in r²SCAN+rVV10 by our DFT code, on a shifted 2×2×2 mesh, with the ions' part from the harmonic modes at Γ. One soft mode can dominate that part in a cell.", "known_error": "These weren't themselves checked against measurements. In 356 oxide cells both constants were a median 2% above those of a method in VASP, whose static constant erred by about 25% against measured oxides. That one was 1.6 to 1.8 times too high for five of nine films with much La or Zr, and only 0.4 to 0.6 of the four highest measured constants, those of Nb₂O₅, SrTa₂O₆, LaLuO₃ and a bismuth borate.", "electronic_dielectric_constant": 4.36, "static_dielectric_constant": 21.3, "mean_born_charges_e": {"La": 4.28, "O": -2.49, "Ti": 4.31, "Zr": 5.03}}, "notes_on_the_results": {"remarks": ["1 of the 6 melts showed Bragg peaks at first, and ended amorphous only when cooled again, faster."]}, "run_times": ["r²SCAN+rVV10 relaxation, perturbation theory with a field and Allen–Feldman sums in our DFT code (101 atoms): 713 s on 16 vCPUs (AMD EPYC)."]}